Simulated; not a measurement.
{"formula": "CrNi5", "space_group": "P-62m", "property": "magnetic ground state among collinear orders", "method": {"name": "r²SCAN", "program": "dft", "known_error": "On metals of V to Ni other than oxides and halides in our tests, it told rightly whether a magnet has a net moment or is an antiferromagnet in 82 of 96, made strong magnets' net moments 14% too large on average, and gave moments to 13 of 22 that have no magnetic order. Its competing phases and elements may have used any of our builds. Put on one zero, their energies agreed within 0.13 meV per atom in nine of ten, but about one magnetic run in fifty ended in another state."}, "notes": ["The moments are spins alone, and a site's is that within a sphere whose radius is about 0.4 of its atom's shortest bond.", "A label such as Ni1 counts that element's sites, in the structure's order.", "Moments that are too large can reverse the polarisation's sign, as they do in iron.", "r²SCAN puts the magnetic metals Cr, Fe and Co too low in energy beside many of their compounds, so one that has been made can seem unstable, most of all where that element is among its competing phases.", "In our tests r²SCAN made most magnetic metals' net moments too large, a few by over half. A weak moment can be several times too large, and even a large one may not be real."], "caution": "Some of these results are doubtful; see the notes after them.", "structure": {"cell": {"a": 4.306, "c": 4.073}, "sites": [["Cr", "1a", 0, 0, 0], ["Ni", "2c", "1/3", "2/3", 0], ["Ni", "3g", 0.3444, 0, 0.5]], "relaxed_in": "r²SCAN", "starting_structure": "a calculated one from the Alexandria database"}, "values": {"magnetic_order": "ferromagnetic", "kind_of_order_is_decided_in_this_method": true, "net_moment_μB_per_formula_unit": 5.54, "magnetisation_T": 0.99, "site_moments_μB": {"Cr": 2.37, "Ni1": 0.38, "Ni2": 0.84}, "spin_polarisation_at_fermi_level_percent": -55, "list_of_orders": [{"order": "parallel spins", "energy_meV_per_magnetic_atom": 0}, {"order": "spins opposed in 1/3 of the Ni2–Ni2 pairs at 2.45 Å, none of the Cr–Ni2 pairs at 2.52 Å, 1/3 at 4.30 Å and 1/3 of the Cr–Cr pairs at 4.31 Å (0.2 to 0.8 μB on Ni)", "energy_meV_per_magnetic_atom": 22}, {"order": "spins opposed in none of the Ni2–Ni2 pairs at 2.45 Å, half of the Cr–Ni2 pairs at 2.52 Å, half at 4.30 Å and none of the Cr–Cr pairs at 4.31 Å (0.5 μB on Ni)", "energy_meV_per_magnetic_atom": 24}]}, "ground_state": {"method": "r²SCAN", "program": "dft", "energy_above_hull_meV_per_atom": 63}, "notes_on_the_results": {"notes": ["By their coarse meshes of k-points, the list's energies can be several meV off.", "The polarisation is averaged over about 0.1 eV, and is negative since it favours the minority spin.", "Another structure of this formula, one from Alexandria in space group Cmmm, lies 34 meV per atom below the crystal.", "This is the lowest state found from 12 collinear starts. The list's distances and energies, per magnetic atom, are from rougher runs with fewer k-points, on the structure relaxed from parallel spins. With the two compared states relaxed and with the full k-points, the best other state of short period (spins opposed in none of the Ni2–Ni2 pairs at 2.45 Å, half of Cr–Ni2 at 2.52 Å, half at 4.30 Å and none of Cr–Cr at 4.31 Å) lies 23 meV per magnetic atom higher. An order that turns over less often, as with two layers up and two down, or unevenly, as with one spin in four, lies closer to parallel spins, at +19.8 meV per magnetic atom with the full k-points, but isn't counted as the best other state. The list leaves out further states, from +31 up. The atoms that count as magnetic here are all of the Cr and 3/5 of the Ni."]}}